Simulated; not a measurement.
{"formula": "MoOF3", "space_group": "Cm", "property": "band gap", "method": {"name": "HSE06, without phonons or spin–orbit coupling", "program": "dft", "known_error": "In our one test on a magnet of a 4d or 5d metal HSE06's gap was about 2 eV wider than the measured one, and in 44 magnetic insulators of 3d metals it missed by 0.7 eV on average."}, "notes": ["Those differ slightly, which adds to the error of any difference between the runs, and can by itself fail a check.", "Whether the gap is direct is judged in the zone of the magnetic cell, which is twice as large as the crystal's primitive cell and folds its bands.", "An atomic sphere holds only a third to three quarters of a 4d or 5d ion's spin.", "The remaining notes are on the crystal's structure and ground state.", "r²SCAN+U+rVV10 can choose the wrong magnetic order, or give one to a crystal that really has none.", "With a U, an order of the d orbitals can distort a crystal far more than it really does."], "caution": "The crystal's structure or ground state is in some doubt; see the notes after the results.", "values": {"band_gap_eV": 1.63, "gap_type": "indirect", "least_direct_gap_eV": 1.7, "sizes_of_the_largest_moments_within_atomic_spheres_μB": {"Mo": 0.92}}, "structure": {"cell": {"a": 5.554, "b": 8.031, "c": 5.56, "beta": 90.1}, "sites": [["Mo", "2a", 0, 0, 0], ["Mo", "2a", 0.4527, 0, 0.501], ["O", "2a", 0.1994, 0, 0.2407], ["O", "2a", 0.2005, 0, 0.7599], ["F", "2a", 0.7046, 0, 0.2515], ["F", "2a", 0.7093, 0, 0.7652], ["F", "4b", 0.4223, 0.2769, 0.0099], ["F", "4b", 0.4543, 0.2342, 0.5099]], "relaxed_in": "r²SCAN+U+rVV10 (U = 2.7 eV on Mo)", "starting_structure": "a calculated one from the Alexandria database"}, "ground_state": {"method": "r²SCAN+U+rVV10", "program": "dft", "energy_above_hull_meV_per_atom": 2, "band_gap_eV": 1.41, "magnetic_order": "antiferromagnetic"}, "notes_on_the_results": {"notes": ["The remaining notes are on the crystal's structure and ground state.", "The crystal's relaxation began in space group Cmcm with 10 atoms in the primitive cell, and didn't keep that symmetry.", "The gap in r²SCAN+U+rVV10 may be too narrow, but a U on Mo or W can also open a gap in a crystal that is really a metal."]}, "run_times": {"this_property": ["HSE06 single point with band energies (20 atoms, 40 k-points, bands at 6 k-points, spin-polarised): 95 s on 16 vCPUs (AMD EPYC).", "PBEsol+U single point, 2 runs (20 atoms, 12 k-points, spin-polarised): 11 to 13 s each on 4 vCPUs (AMD EPYC).", "PBEsol+U search for the lowest filling of the orbitals (20 atoms, 12 k-points, spin-polarised, light settings): 46 s on 4 vCPUs (AMD EPYC).", "HSE06 single point with band energies (20 atoms, 40 k-points, bands at 6 k-points, spin-polarised): 7.0 min on 16 vCPUs (AMD EPYC).", "Together these used 2.4 vCPU-hours."]}}